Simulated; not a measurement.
{"compound": "Lu(C13H32N3Si2)(hmds)2", "formula": "C25H68LuN5Si6", "g_per_mol": 782.3, "ligands_with_charges_guessed_from_their_bond_lengths": {"C13H32N3Si2": "CC(C)N=C([N-]C(C)C)N([Si](C)(C)C)[Si](C)(C)C, bound by 2 N in the start", "hmds": "C[Si](C)(C)[N-][Si](C)(C)C, bound by 1 N in the start"}, "crystal": "This packing is hypothetical. The start is the measured structure of Ce(C13H32N3Si2)(hmds)2 (at 100 K, Yin et al., 2015, doi:10.1021/jacs.5b05411; COD 4124167), with its Ce replaced by Lu. A real crystal of the compound, if there is one, may pack or join in another way, which would probably make it less volatile. As it's used here, it's in P2_1/c and is made of molecules, with 4 C25H68LuN5Si6 in a primitive cell.", "method": "Plane-wave PAW DFT in VASP 6.6.1, at 520 eV, without spin–orbit coupling. rev-vdW-DF2 relaxed the crystal, with its cell and in its starting symmetry unless a mode at Γ proved clearly unstable, and the free molecule. r²SCAN-D4, r²SCAN+rVV10 and, in all but the dearest crystals, PBE0-D4 are single points on those structures. The compound is taken to stay this crystal and to evaporate whole: melting, other crystal forms, the loss of a ligand and decomposition weren't calculated, so a value doesn't show that it can be sublimed. Each molecule is in a cube that keeps it over 9 Å from its images, with a dipole correction. The crystal's k-mesh is 2×1×1 for its energies, in a primitive cell of 8.9×17.5×25.3 Å, and repeats over at least 10.5 Å for its relaxation. PBE0's exact exchange is cut off at 7 Å in both phases. No larger or smaller molecule was tried in the vapour. Its vibrations weren't calculated, so it has no vapour pressure, and the crystal's stability is untested.", "known_errors": ["In a check against measurements, rev-vdW-DF2 met our marks for enthalpies and temperatures, but missed our mark for changes between like compounds. They're mostly halides, carbonyls, cyclopentadienyls and β-diketonates, with no amide or alkoxide. Some vibrations, single points and gases' shapes were redone after its first scores.", "On 69 measured crystals the enthalpy's mean error was 13% in rev-vdW-DF2, 13% in r²SCAN-D4, 19% in r²SCAN+rVV10 and 11% in PBE0-D4, with biases of +8%, +3%, +17% and +3%. Part of that is the measurements', as two of one compound differ by 13% on average, in the 39 that have several. In rev-vdW-DF2 the change between 92 like pairs was off by 14 kJ/mol (81% of its mean size), with the right sign in 40 of the 53 changes of 10 kJ/mol or more.", "On 29, the kelvins at which a measured pressure is reached were off by 8%, 12%, 8% and 12%, in that order of methods, and the pressures by a mean 1.0, 1.6, 1.0 and 1.7 powers of ten. For the 16 metal-organics, hypothetical packings included, log10 of the calculated pressure over the measured one averaged +1.2, +1.9, +0.1 and +2.4, and 9 M(acac)3's entropies of sublimation were 12 to 20% too high, which r²SCAN+rVV10's high enthalpies offset.", "Hypothetical packings were off by 24% in 25 enthalpies and 15% in 6 temperatures, in rev-vdW-DF2. The worst temperature, ZrBr4's, was off by -44%.", "A second DFT program, our DFT code, repeated 44 early crystals' static energies on the same structures. It differed by a mean 1.5% in r²SCAN+rVV10, but was always lower in rev-vdW-DF2: by 4 to 7% for compounds with carbon, and by up to 18% for halides.", "In small crystals, 680 eV (six tested) or finer grids (five) moved the static energies by 0.6% at most. Another 3 Å on the least vacuum and the mesh's least repeat (eleven) moved them by up to 0.3%, or 2% in SbI3. A larger cell for the vibrations moved six crystals' entropies by up to 1.6%, and their lowest optical modes by up to 7%, but in 39 whose first cell had forces of over 0.04 eV/Å it moved the entropy by up to 6%, and in 17 of those a low mode by 10 to 58%. ", "For a random 30 early molecules of over 35 atoms, a longer search of the gas's shapes, from another seed, gained at most 0.6 kJ/mol (0.3% of the static energy). "], "spin": {"net_unpaired_electrons": "0", "about": "No other spin of the crystal's own molecule was calculated. The 4f shell of Lu is held in the core, and isn't counted."}, "sublimation": [{"change": "Lu(C13H32N3Si2)(hmds)2, crystal → Lu(C13H32N3Si2)(hmds)2, gas", "static_energy_kJ_per_mol": {"rev-vdW-DF2": 164.7, "r²SCAN-D4": 138.8, "r²SCAN+rVV10": 163.1, "PBE0-D4": 134.8, "range": "29.9 kJ/mol, 20% of their mean size"}, "enthalpy_at_298_K_kJ_per_mol_guessed_as_2RT_less": {"rev-vdW-DF2": 159.8, "r²SCAN-D4": 133.9, "r²SCAN+rVV10": 158.2, "PBE0-D4": 129.8, "range": "30.0 kJ/mol, 21% of their mean size"}}], "parts_of_the_first_static_energy_kJ_per_mol": {"parting_the_rigid_molecules_in_rev-vdW-DF2": 177.8, "their_relaxing_in_the_gas_in_rev-vdW-DF2": -13.1, "the_D4_term_of_r²SCAN-D4": 112.3, "the_D4_term_of_PBE0-D4": 172.2}, "in_rev-vdW-DF2": {"mean_bonds_Å": {"relaxed_crystal": {"Lu–N": 2.226}, "gas": {"Lu–N": 2.22}}, "crystal": {"density_g_per_cm3": 1.325, "short_contacts_between_molecules_Å": {"H···H": 2.14, "C···H": 2.72, "C···C": 3.59}, "space_group": "P2_1/c", "hall_symbol": "-P 2ybc", "cell_Å_and_degrees": [8.869, 17.458, 26.532, 90.0, 107.353, 90.0], "fractional_sites": "Lu 0.2795 0.2595 0.3411; Si 0.2811 0.3209 0.1511; Si 0.9997 0.2095 0.1368; Si 0.5083 0.1344 0.4343; Si 0.1623 0.0988 0.3833; Si 0.5495 0.4170 0.3781; Si 0.2854 0.3814 0.4255; N 0.1602 0.2626 0.1783; N 0.1125 0.2980 0.2609; N 0.3234 0.2227 0.2657; N 0.3255 0.1569 0.3909; N 0.3944 0.3604 0.3831; C 0.8306 0.3319 0.2322; C 0.0383 0.4324 0.2670; C 0.3463 0.0825 0.2606; C 0.5803 0.1675 0.2693; C 0.9986 0.3574 0.2359; C 0.4013 0.1605 0.2460; C 0.3559 0.4033 0.1974; C 0.1604 0.3618 0.0861; C 0.4493 0.2671 0.1381; C 0.9182 0.1432 0.1778; C 0.0746 0.1513 0.0894; C 0.8332 0.2713 0.0966; C 0.6027 0.0477 0.4132; C 0.6559 0.2140 0.4389; C 0.4962 0.1154 0.5031; C 0.0020 0.1357 0.3238; C 0.1953 0.9945 0.3711; C 0.0766 0.0987 0.4405; C 0.6602 0.3678 0.3367; C 0.6985 0.4393 0.4440; C 0.4821 0.5133 0.3469; C 0.2077 0.4823 0.4214; C 0.3875 0.3576 0.4970; C 0.1968 0.2606 0.2343; C 0.1023 0.3174 0.4044; H 0.7946 0.2821 0.2061; H 0.7448 0.3784 0.2168; H 0.8235 0.3161 0.2715; H 0.0216 0.4264 0.3064; H 0.9602 0.4788 0.2460; H 0.1617 0.4495 0.2726; H 0.3721 0.0784 0.3038; H 0.4073 0.0353 0.2471; H 0.2183 0.0750 0.2426; H 0.6231 0.2234 0.2602; H 0.6406 0.1223 0.2536; H 0.6152 0.1616 0.3127; H 0.0055 0.3674 0.1955; H 0.3700 0.1644 0.2026; H 0.2603 0.4449 0.1952; H 0.4498 0.4337 0.1860; H 0.4047 0.3852 0.2388; H 0.1160 0.3186 0.0550; H 0.2390 0.4003 0.0725; H 0.0595 0.3962 0.0894; H 0.5356 0.2455 0.1742; H 0.5124 0.3058 0.1183; H 0.4065 0.2180 0.1116; H 0.9943 0.0930 0.1917; H 0.8025 0.1219 0.1533; H 0.8994 0.1716 0.2124; H 0.1254 0.1872 0.0644; H 0.9756 0.1188 0.0629; H 0.1655 0.1097 0.1103; H 0.7974 0.3153 0.1204; H 0.7294 0.2345 0.0791; H 0.8622 0.3003 0.0639; H 0.5277 0.9963 0.4072; H 0.7147 0.0343 0.4439; H 0.6315 0.0589 0.3762; H 0.6708 0.2276 0.4001; H 0.7723 0.1948 0.4645; H 0.6238 0.2672 0.4554; H 0.4335 0.1619 0.5166; H 0.6155 0.1110 0.5314; H 0.4333 0.0615 0.5049; H 0.9485 0.1904 0.3306; H 0.9043 0.0938 0.3129; H 0.0434 0.1424 0.2888; H 0.2479 0.9858 0.3388; H 0.0813 0.9638 0.3608; H 0.2734 0.9672 0.4068; H 0.1555 0.0699 0.4755; H 0.9636 0.0670 0.4291; H 0.0523 0.1566 0.4527; H 0.7391 0.3228 0.3593; H 0.7340 0.4098 0.3237; H 0.5812 0.3407 0.3011; H 0.6466 0.4749 0.4688; H 0.7984 0.4720 0.4379; H 0.7466 0.3870 0.4664; H 0.3969 0.5080 0.3072; H 0.5844 0.5462 0.3431; H 0.4260 0.5478 0.3712; H 0.1284 0.4879 0.4463; H 0.1406 0.4973 0.3806; H 0.3027 0.5249 0.4354; H 0.4164 0.2961 0.5019; H 0.3121 0.3720 0.5220; H 0.4991 0.3897 0.5122; H 0.0318 0.3228 0.3623; H 0.0210 0.3355 0.4266; H 0.1277 0.2563 0.4144"}, "gas": {"Lu(C13H32N3Si2)(hmds)2": {"search": "The learned potential OrbMol-v2 relaxed 40 shaken starts, with any groups turned, and no other isomer tried. DFT relaxed the shape that it has in the crystal's start, and the potential's lowest. They ended within 0.3 kJ/mol.", "ligand_atoms_at_bonding_distance": "Lu has 4 N", "dipole_D": 4.2, "structure_Å": "Lu 0.453 0.385 -0.488; Si -3.451 -0.890 2.698; Si -1.484 -3.304 2.619; Si 1.316 -0.220 -3.517; Si 2.753 -2.059 -1.607; Si -0.856 3.671 -0.437; Si 2.096 3.120 -0.159; N -1.962 -1.667 2.114; N 0.054 -0.414 1.585; N -1.445 -0.769 -0.086; N 1.665 -0.745 -1.908; N 0.477 2.565 -0.400; C 1.709 -0.897 3.361; C 0.491 1.294 3.304; C -1.857 -2.455 -1.832; C -3.565 -0.680 -1.361; C 0.393 -0.204 2.994; C -2.479 -1.568 -0.747; C -3.319 0.953 2.384; C -3.598 -1.170 4.553; C -5.022 -1.557 1.906; C -0.204 -3.947 1.411; C -2.990 -4.429 2.546; C -0.804 -3.394 4.371; C 0.868 -1.606 -4.720; C -0.183 0.944 -3.388; C 2.702 0.769 -4.329; C 3.280 -2.074 0.205; C 1.975 -3.745 -1.958; C 4.333 -1.950 -2.639; C -2.380 2.838 -1.174; C -0.504 5.204 -1.486; C -1.349 4.277 1.284; C 2.316 4.311 1.290; C 2.861 3.959 -1.665; C -1.124 -0.955 1.211; C 3.145 1.574 0.197; H 1.683 -1.973 3.133; H 1.917 -0.777 4.436; H 2.551 -0.458 2.804; H 1.315 1.753 2.736; H 0.684 1.456 4.376; H -0.433 1.823 3.030; H -1.414 -1.837 -2.629; H -2.622 -3.103 -2.288; H -1.058 -3.090 -1.424; H -4.020 -0.013 -0.614; H -4.361 -1.300 -1.803; H -3.147 -0.049 -2.162; H -0.413 -0.634 3.616; H -2.950 -2.224 0.008; H -2.576 1.416 3.052; H -4.291 1.432 2.586; H -3.038 1.189 1.347; H -3.756 -2.225 4.822; H -4.469 -0.605 4.926; H -2.708 -0.807 5.092; H -5.067 -1.378 0.823; H -5.888 -1.047 2.362; H -5.148 -2.636 2.078; H -0.657 -4.164 0.432; H 0.226 -4.887 1.794; H 0.624 -3.240 1.253; H -3.765 -4.167 3.282; H -2.669 -5.461 2.765; H -3.452 -4.428 1.546; H 0.125 -2.822 4.502; H -0.579 -4.449 4.606; H -1.530 -3.039 5.118; H 1.729 -2.269 -4.904; H 0.571 -1.177 -5.692; H 0.037 -2.231 -4.357; H -1.036 0.517 -2.824; H -0.578 1.147 -4.398; H 0.073 1.920 -2.942; H 3.105 1.535 -3.649; H 2.340 1.281 -5.237; H 3.539 0.118 -4.627; H 3.976 -1.254 0.442; H 3.787 -3.024 0.443; H 2.417 -1.985 0.883; H 1.123 -3.938 -1.288; H 2.713 -4.549 -1.796; H 1.612 -3.827 -2.994; H 4.139 -2.080 -3.716; H 5.040 -2.741 -2.335; H 4.837 -0.979 -2.505; H -2.288 2.689 -2.261; H -3.274 3.460 -0.996; H -2.571 1.854 -0.717; H 0.283 5.839 -1.049; H -1.414 5.822 -1.571; H -0.187 4.931 -2.506; H -1.703 3.445 1.913; H -2.171 5.010 1.211; H -0.512 4.762 1.809; H 3.386 4.540 1.429; H 1.930 3.903 2.237; H 1.799 5.266 1.104; H 2.681 3.382 -2.585; H 3.953 4.067 -1.543; H 2.444 4.966 -1.819; H 2.733 0.926 0.996; H 4.140 1.881 0.559; H 3.308 0.954 -0.701"}}}, "run_times": ["r²SCAN single point on a molecule, to choose its spin, in VASP (105 atoms): 140 s on 32 vCPUs (AMD EPYC).", "rev-vdW-DF2 relaxation of a crystal and its cell in VASP, 2 runs (420 atoms): 3,490 to 11,136 s each on 32 vCPUs (AMD EPYC).", "single points on a crystal, up to r²SCAN+rVV10, in VASP (420 atoms): 4,727 s on 32 vCPUs (AMD EPYC).", "single points on a crystal, up to PBE0, in VASP (420 atoms): 9,250 s on 32 vCPUs (Intel Xeon).", "rev-vdW-DF2 single point on a molecule in its crystal's shape, in VASP (105 atoms): 211 s on 32 vCPUs (AMD EPYC).", "a search of a molecule's shapes, with the learned potential OrbMol-v2 (105 atoms): 804 s on 8 vCPUs (AMD EPYC).", "rev-vdW-DF2 relaxation of a molecule in VASP, 2 runs (105 atoms): 1,480 to 3,090 s each on 32 vCPUs (Intel Xeon).", "single points on a molecule, up to r²SCAN+rVV10, in VASP (105 atoms): 1,268 s on 32 vCPUs (AMD EPYC).", "single points on a molecule, up to PBE0, in VASP (105 atoms): 10,202 s on 32 vCPUs (AMD EPYC)."]}